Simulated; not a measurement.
{"formula": "Ba2GeS5", "space_group": "Cm", "property": "band gap", "method": {"name": "HSE06, without phonons or spin–orbit coupling, but for the values that name the coupling", "program": "dft", "known_error": "In our tests on 150 semiconductors to which it gave 1 to 4 eV, HSE06 missed the measured gap by 0.3 eV on average, and was up to about 1 eV too narrow in ionic ones."}, "notes": ["HSE06's band edges were sought on its k-mesh, at points where the ground state's bands lie at or near their edges, and where its own levels pointed to a narrower gap. So a place that symmetry doesn't fix is usually taken from those bands, and is only rough.", "Coordinates of k are in the reciprocal axes of the conventional cell."], "values": {"band_gap_eV": 2.51, "gap_type": "indirect", "valence_top_at": "zone-boundary point k = (0, 0, 0.5)", "conduction_bottom_at": "near k = (0.31, 0, −0.55)", "least_direct_gap_eV": 2.6, "least_direct_gap_at": "zone-boundary point k = (0, 0, 0.5)", "band_gap_with_spin_orbit_eV": 2.5}, "structure": {"cell": {"a": 8.3, "b": 10.153, "c": 6.485, "beta": 127.5}, "sites": [["Ba", "4b", 0, 0.2395, 0], ["Ge", "2a", 0.4899, 0, 0.365], ["S", "2a", 0.2433, 0, 0.9458], ["S", "2a", 0.751, 0, 0.079], ["S", "2a", 0.7989, 0, 0.4328], ["S", "4b", 0.4846, 0.1945, 0.5062]], "relaxed_in": "r²SCAN+rVV10", "starting_structure": "a calculated one from the Alexandria database"}, "ground_state": {"method": "r²SCAN+rVV10", "program": "dft", "energy_above_hull_meV_per_atom": 88, "band_gap_eV": 1.79, "magnetic_order": "none"}, "notes_on_the_results": {"notes": ["At their nearest, the two edges' k-points lie 0.26 Å⁻¹ apart.", "The gap with spin–orbit coupling is HSE06's, less the 0.01 eV that the coupling takes from the gap in r²SCAN on this structure."]}, "run_times": {"this_property": ["HSE06 single point with band energies (8 atoms, 60 k-points, bands at 6 k-points): 30 s on 16 vCPUs (AMD EPYC).", "r²SCAN single point, 2 runs (8 atoms): 11 s (48 k-points) and 20 s (192 k-points) on 4 vCPUs (AMD EPYC).", "r²SCAN single point with band energies, 3 runs (8 atoms, 48 k-points): from 14 s (bands at 34 k-points) to 26 s (bands at 91 k-points) on 4 vCPUs (AMD EPYC), summing to 54 s.", "r²SCAN+SOC single point with band energies (8 atoms, 48 k-points, with a search for the band edges over many further k-points): 30 s on 16 vCPUs (AMD EPYC).", "Together these used 22 vCPU-minutes.", "Of these, the runs added for a study of the band edges with spin–orbit coupling (methods run: r²SCAN, r²SCAN+SOC) used 14 vCPU-minutes.", "A calculation may also rest on runs that weren't added for it."]}}